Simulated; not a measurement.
{"formula": "BaCeAgSeS2", "space_group": "Cmcm", "property": "effective masses", "method": {"name": "r²SCAN+rVV10 without spin–orbit coupling or phonons, as the bare bands' conductivity masses, averaged over each edge's carriers at 300 K", "program": "The DFT code and BoltzTraP2 26.3.1", "known_error": "We have no test on magnets or on bands as narrow as its holes', whose masses depend strongly on the functional, and whose real carriers often hop as small polarons."}, "notes": ["A carrier's mass is the harmonic mean over directions.", "The distance to the next band is the least at one k-point, among the states within 0.1 eV of the edge.", "The moments are held in their order, which a real crystal may have lost at 300 K. Another order, even of nearly the same energy, can halve or double a heavy mass.", "Values are capped at 50 mₑ. A heavier mass is only rough, and the interpolation's noise can make it far too light.", "Coordinates of k are in the reciprocal axes of the conventional cell.", "The remaining notes are on the crystal's structure and ground state.", "r²SCAN leaves the 4f electron of trivalent Ce at the Fermi level, which can make an insulator a metal. A partly filled 4f shell has several states in r²SCAN, and a calculation can end in one that is up to 0.1 eV per atom above the lowest.", "Beside the open 4f shell of trivalent Ce, Eu or Yb, the gap in r²SCAN+rVV10 usually opens at the 4f levels, and was 4 to 8 times too narrow in our tests on five oxides.", "r²SCAN+rVV10 can choose the wrong magnetic order, or give one to a crystal that really has none."], "caution": "Some of these results are doubtful; see the notes after them.", "structure": {"cell": {"a": 4.243, "b": 13.901, "c": 10.892}, "sites": [["Ag", "4c", 0, 0.4722, 0.25], ["Ba", "4c", 0, 0.7587, 0.25], ["Ce", "4a", 0, 0, 0], ["Se", "4c", 0, 0.0864, 0.25], ["S", "8f", 0, 0.3666, 0.0623]], "relaxed_in": "r²SCAN+rVV10", "starting_structure": "a calculated one from the Open Quantum Materials Database"}, "values": {"electron_mass_mₑ": 1.3, "electron_masses_by_direction_mₑ": {"along a": 0.85, "along b": 1.6, "along c": 1.7}, "electron_density_of_states_mass_mₑ": 1.3, "effective_density_of_conduction_states_at_300_K_per_cm3": 3.7e+19, "conduction_bottom_at": "zone-boundary point k = (0, 1, 0)", "distance_to_the_next_conduction_band_of_its_spin_eV": 0.1, "hole_mass_mₑ": "over 50", "hole_masses_by_direction_mₑ": {"along a": 48, "along b": "over 50", "along c": "over 50"}, "hole_density_of_states_mass_mₑ": 25, "effective_density_of_valence_states_at_300_K_per_cm3": 3.2e+21, "valence_top_at": "zone-boundary point k = (0.5, 0.5, 0)", "distance_to_the_next_valence_band_of_its_spin_eV": 1.29}, "ground_state": {"method": "r²SCAN+rVV10", "program": "dft", "energy_above_hull_meV_per_atom": 12, "magnetic_order": "antiferromagnetic", "kind_of_order_is_decided_in_this_method": false}, "notes_on_the_results": {"notes": ["Holes, whose edge lies at the zone-boundary point k = (0.5, 0.5, 0): 48.4 mₑ along a, 1500 along b and 2500 along c, with a harmonic mean of 140. Their density-of-states mass, with all bands and valleys, is 25.4 mₑ. At the edge's own wavevector, the next band of its spin lies 1.80 eV lower. Among the states within 0.1 eV of the edge, that vertical distance falls to about 1.29 eV.", "HSE06 puts the valence top at zone-boundary point k = (0, 1, 0), so the holes' masses may differ from these.", "The gap of these bands, 0.76 eV, is well under HSE06's, 2.48, so their edges may be other states than the real ones, or have other shapes.", "The conduction band may be cerium's 4f, which r²SCAN misplaces.", "The remaining notes are on the crystal's structure and ground state.", "The magnetic order is undecided, since the states that were compared may fill their orbitals differently."]}, "run_times": {"this_property": ["r²SCAN+rVV10 single point with band energies, 6 runs (12 atoms, 144 k-points, spin-polarised): from 2.0 min (bands at 171 k-points) to 4.2 min (bands at 320 k-points) on 16 vCPUs, summing to 18 min.", "BoltzTraP2, band interpolation and Boltzmann transport (12 atoms, 10 bands, 334 irreducible k-points): 9 s on 4 vCPUs (AMD EPYC).", "Together these used 4.8 vCPU-hours."]}}